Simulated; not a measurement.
{"formula": "Zr3N4", "space_group": "I-43d", "property": "the gap and the moments in a hybrid functional", "method": {"name": "a hybrid functional, starting from the crystal as relaxed in r²SCAN", "program": "dft", "settings": {"hybrid": "r2SCANh"}, "run_in": "r²SCANh", "as_run": ["The DFT code calculated the crystal as relaxed in r²SCAN, with no atom moved, in r²SCANh, which has 10% exact exchange at every range, with the rest of exchange and correlation from r²SCAN."], "in_general": "Bands and any moments are made self-consistent in the hybrid from the ground state's magnetic order, with atoms held and without spin–orbit coupling. The less a crystal screens, the more exact exchange it needs. In our tests against 125 nonmagnetic solids' measured gaps, HSE06 was mostly nearer where PBE0 gave under 5 eV, which averaged 0.5 too wide. PBE0 was nearer above. Beyond 6.5 eV both fell short. The DFT code gives the levels and the moments, and our own scripts find the band edges among them."}, "notes": ["The DFT code calculated the crystal as relaxed in r²SCAN, with no atom moved, in r²SCANh, which has 10% exact exchange at every range, with the rest of exchange and correlation from r²SCAN."], "values": {"band_gap_by_r²SCANh_in_eV": 1.59}, "structure": {"cell": {"a": 6.776}, "sites": [["Zr", "12a", 0.375, 0, 0.25], ["N", "16c", 0.0647, 0.0647, 0.0647]], "relaxed_in": "r²SCAN", "starting_structure": "a measured one from the Crystallography Open Database"}, "notes_on_the_results": {"notes": ["Band gap (r²SCANh): 1.59 eV, direct, at Γ. r²SCAN's own gap is 1.01 eV, and direct."]}, "run_times": {"this_calculation": ["r²SCANh single point with band energies (14 atoms, 5×5×5 k-mesh, bands at 1 k-point): 1.7 min on 16 vCPUs (AMD EPYC)."]}}